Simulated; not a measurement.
{"formula": "Ba2PtCuZn6", "space_group": "R-3m", "property": "orbital make-up of the electronic states", "method": {"name": "r²SCAN, with Löwdin's projections of the states", "program": "our DFT code", "known_error": "In our tests on 61 crystals, our DFT code and VASP agreed within 0.05 eV on a centre and 1 point on a share nine times in ten, but another choice of orbitals often changes a share by 10 to 60% of itself, and typically moves a centre by 0.1 eV, or by 0.3 for an early metal's d and 0.7 for a metal's p."}, "notes": ["Our DFT code projects the states on free atoms' orbitals, made orthogonal by Löwdin's method, and our own script averages over energy, so counts and shares are approximate.", "A shell's centre is the mean energy of the middle 80% of its filled states, over all its element's atoms, and its marks are the means around their 10% and 90% points. Its count includes its share of the bonds, so a formally empty shell has one too.", "In our tests against measurement (in arXiv:1505.05245 and arXiv:2007.11150), r²SCAN put the d states of Zn and Cd 1.6 to 3.2 eV too high.", "Energies are from the Fermi level, and states are counted down to −12 eV, or −17 for Ba 5p and Zn 3d. A shell may have gaps between its marks, so its centre is a mean and needn't be a level. Weight in a distant band can pull a mark far out, and the centre too.", "Densities of states are of both spins, and are converged to about 5%, except beside narrow peaks and in dips. Those at the Fermi level are averaged over about 0.1 eV, so beside a steep edge they take in its tail.", "The empty d shell of Ba is projected on for the shares, and not for the counts.", "The d shell of Ba is wide enough to take in part of the neighbours' states, so its weight at the Fermi level can be too high.", "These states are calculated without spin–orbit coupling, which would split Ba 5p and Pt 5d."], "caution": "Some of these results are doubtful; see the notes after them.", "values": {"filled_shells": {"Ba 5p": {"electrons_per_atom": 6.0, "centre_eV": -14.09, "lower_mark_eV": -14.3, "upper_mark_eV": -13.9}, "Pt 5d": {"electrons_per_atom": 9.4, "centre_eV": -3.58, "lower_mark_eV": -5.4, "upper_mark_eV": -2.6}, "Cu 3d": {"electrons_per_atom": 9.8, "centre_eV": -3.28, "lower_mark_eV": -3.9, "upper_mark_eV": -2.9}, "Zn 3d": {"electrons_per_atom": 10.0, "centre_eV": -7.47, "lower_mark_eV": -7.9, "upper_mark_eV": -7.1}}, "states_at_the_fermi_level_per_eV_per_atom": 0.52, "mean_states_per_eV_per_atom_in_ranges_from_the_fermi_level": {"−1.5 to 0 eV": 0.39, "−0.3 to 0 eV": 0.4, "0 to 0.3 eV": 0.6, "0 to 1.5 eV": 0.42}, "shares_at_the_fermi_level_percent": {"Ba 5d": 45, "Pt 5d": 4, "Cu 3d": 1, "Zn 3d": 1, "the rest": 48}, "states_at_the_fermi_level_per_eV_per_atom_of_its_element": {"Ba 5d": 1.17, "Pt 5d": 0.22, "Cu 3d": 0.074, "Zn 3d": 0.009}}, "structure": {"cell": {"a": 6.626, "c": 17.209}, "sites": [["Ba", "6c", 0, 0, 0.208], ["Pt", "3a", 0, 0, 0], ["Cu", "3b", 0, 0, 0.5], ["Zn", "18h", 0.1322, 0.8678, 0.6124]], "relaxed_in": "r²SCAN", "starting_structure": "a calculated one from the Alexandria database"}, "ground_state": {"method": "r²SCAN", "program": "our DFT code", "energy_above_hull_meV_per_atom": 34, "magnetic_order": "none"}, "notes_on_the_results": {"notes": ["Within 1.5 eV of the Fermi level the density of states, per eV and atom and averaged over about 0.1 eV, is highest (0.65) at +0.10 eV. It stays above half of that from −1.18 to +0.78 eV. Within 1.5 eV of the Fermi level it is lowest (0.25) at −1.30 eV.", "The rest of the states lies in shells that aren't named, such as most elements' outer s, or in no orbital, as between the atoms. At the Fermi level it is so large that the named shells are a poor description. Most metals' empty p shells aren't projected on, so their neighbours' counts and shares take in part of that weight."]}, "run_times": {"this_property": ["Our DFT code, r²SCAN single point with density of states, 2 runs (10 atoms, 7×7×7 k-mesh, 12×12×12 k-mesh for the density of states): 24 to 25 s each on 16 vCPUs (AMD EPYC).", "Of these, the runs added for the analysis of the shells (methods run: r²SCAN) used 6.7 vCPU-minutes.", "Of these, the runs added for the analysis of the Fermi level (methods run: r²SCAN) used 6.4 vCPU-minutes.", "A calculation may also rest on runs that weren't added for it."]}}